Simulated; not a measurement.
{"formula": "Ba2Mg3AlSn4", "space_group": "P-4m2", "property": "electric field gradients and quadrupole couplings", "method": {"name": "r²SCAN", "program": "dft", "known_error": "In our tests on 74 crystals, 83 quadrupole couplings of various elements lay typically 10% from the measured ones, and within 25% four times in five, though small ones can be far off."}, "notes": ["The gradients are for atoms at rest. Vzz is the tensor's principal value of largest size. A coupling is the size of eQVzz/h, for the isotope's tabulated quadrupole moment Q (Stone, IAEA, INDC(NDS)-0833, 2021). A site's number counts its element's sites in the structure's order.", "Spin–orbit coupling is left out, which can move the gradients at and beside Sn. In our tests it moved some heavy elements' by next to nothing, and Bi's in Bi₂Se₃ by over half."], "values": {"sites": {"Ba": {"Vzz_1e21_V_per_m2": 1.84, "asymmetry": 0.72, "isotope": "137Ba", "quadrupole_coupling_size_MHz": 10.5, "highest_NQR_line_MHz": 5.68}, "Mg1": {"Vzz_1e21_V_per_m2": -0.41, "asymmetry": 0.0, "isotope": "25Mg", "quadrupole_coupling_size_MHz": 1.95, "highest_NQR_line_MHz": 0.586}, "Mg2": {"Vzz_1e21_V_per_m2": -0.55, "asymmetry": 0.09, "isotope": "25Mg", "quadrupole_coupling_size_MHz": 2.63, "highest_NQR_line_MHz": 0.787}, "Al": {"Vzz_1e21_V_per_m2": -0.7, "asymmetry": 0.0, "Vzz_axis": "along c", "isotope": "27Al", "quadrupole_coupling_size_MHz": 2.49, "highest_NQR_line_MHz": 0.748}, "Sn1": {"Vzz_1e21_V_per_m2": -21.5, "asymmetry": 0.0}, "Sn2": {"Vzz_1e21_V_per_m2": -22.3, "asymmetry": 0.0}, "Sn3": {"Vzz_1e21_V_per_m2": 12.5, "asymmetry": 0.7}}}, "structure": {"cell": {"a": 4.942, "c": 11.765}, "sites": [["Ba", "2g", 0, 0.5, 0.253], ["Mg", "1a", 0, 0, 0], ["Mg", "2g", 0, 0.5, 0.6297], ["Al", "1b", 0.5, 0.5, 0], ["Sn", "1c", 0.5, 0.5, 0.5], ["Sn", "1d", 0, 0, 0.5], ["Sn", "2g", 0, 0.5, 0.8709]], "relaxed_in": "r²SCAN", "starting_structure": "a calculated one from the Alexandria database"}, "ground_state": {"method": "r²SCAN", "program": "dft", "energy_above_hull_meV_per_atom": 37, "magnetic_order": "none"}, "notes_on_the_results": {"notes": ["By Löwdin's projections, Al's p orbital along the axis of Vzz holds 0.69 electrons, and the two across it 0.69 each on average. These counts move charge from anions to cations, so they compare only between sites with like neighbours, and to about 0.03 electron. In our tests an imbalance of under 0.2 electron followed the gradient poorly.", "At Ba, Mg1, Mg2, Sn1, Sn2 and Sn3, a coarser mesh of k-points may change the gradient by up to a quarter, or by 0.04 × 10²¹ V/m² where it is small."]}, "run_times": {"this_property": ["r²SCAN single point with electric field gradients, 2 runs (10 atoms): 14 s (648 k-points) and 23 s (1,440 k-points) on 16 vCPUs (AMD EPYC).", "r²SCAN single point (10 atoms, 294 k-points): 33 s on 4 vCPUs (AMD EPYC).", "Together these used 12 vCPU-minutes."]}}